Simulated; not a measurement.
{"formula": "SrCaCu2H6", "space_group": "C2/c", "property": "Bader charges", "method": {"name": "r²SCAN, with Bader's analysis of the density", "program": "our DFT code", "known_error": "In our tests on over 100 crystals, our DFT code's and VASP's mean charges of an element differed by 0.01 e in the median, and by about 0.3 e at most, in perchlorates, where our DFT code's match a calculation with all the electrons."}, "notes": ["Sites are numbered by element in the order of the structure's list, and are given only where an element's atoms differ by 0.05 e or more.", "A Bader charge is not an oxidation state: in a salt it's usually smaller, and in an alloy it also counts how the atoms share the space.", "Our own script averages the atoms' charges, and gives any maximum of the density on a bond between two like atoms of a non-metal or metalloid to those atoms.", "The remaining notes are on the crystal's structure and ground state.", "The gap in r²SCAN is typically 20 to 30% too narrow, by our tests."], "values": {"mean_charges_e": {"Sr": 1.52, "Ca": 1.48, "Cu": 0.18, "H": -0.56}, "charges_of_unlike_sites_e": {"H1": -0.6, "H2": -0.58, "H3": -0.5}, "mean_basin_volumes_Å3": {"Sr": 19.0, "Ca": 13.3, "Cu": 17.4, "H": 8.9}}, "structure": {"cell": {"a": 8.829, "b": 9.783, "c": 5.801, "beta": 105.58}, "sites": [["Sr", "4e", 0, 0.1645, 0.25], ["Ca", "4e", 0, 0.5993, 0.25], ["Cu", "8f", 0.2255, 0.0926, 0.7867], ["H", "8f", 0.0868, 0.3934, 0.139], ["H", "8f", 0.1465, 0.2302, 0.6654], ["H", "8f", 0.1851, 0.0183, 0.0323]], "relaxed_in": "r²SCAN", "starting_structure": "a calculated one from the Alexandria database"}, "ground_state": {"method": "r²SCAN", "program": "our DFT code", "energy_above_hull_meV_per_atom": 62, "magnetic_order": "none"}, "run_times": {"this_property": ["Our DFT code, r²SCAN single point with Bader charges (20 atoms, 196 k-points): 13 s on 16 vCPUs (Intel Xeon)."]}}